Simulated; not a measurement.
{"property": "capture of carriers at a defect's level", "host": "β-Si₃N₄", "formula": "Si3N4", "space_group": "P6_3/m", "defect": "Al on a site of Si next to an interstitial O", "symbol": "Al_Si–O_i", "level": "(-1/-2)", "method": "Every value is calculated by DFT, and not measured, in our plane-wave PAW DFT code. Each is under its method's name: the screened hybrid HSE06; DD-r²SCAN, which is r²SCAN with a share of 1/ε∞ = 0.248 of unscreened exact exchange; the middle-range hybrid HISS; or plain r²SCAN, whose gap is too narrow. The cell has 168 sites, on r²SCAN's lattice, with one mean-value k-point and smooth cutoffs centred on 510 eV (HSE06 and HISS) and 540 eV (DD-r²SCAN and r²SCAN). Each charge's start came from a search of many sites, shapes and spins in r²SCAN and HSE06, on an earlier build. HSE06 relaxed those starts. To find two states that a downhill path joins, one charge's structure is then given the other charge and relaxed. Each method relaxed both states at those spins, and followed each along the line through the minima, with closed shells kept unpolarised. Lower electronic states were searched for at both minima's structures, and not at the other points. The points take a looser SCF tolerance than the default, which moved a test's energy by under 0.2 meV. Where the carrier leaves its orbital on the defect, the difference of the two curves is extended as a straight line. Levels have Kumagai and Oba's correction (Phys. Rev. B 89, 195205), and count from that method's own band edges. The ions beyond the cell are added, as a second vibration that a point charge displaces, to the relaxation energies, Huang–Rhys factors, light, barriers and cross-sections. Cross-sections follow Alkauskas, Yan and Van de Walle (Phys. Rev. B 90, 075202), on each method's anharmonic curves. All take HSE06's electron–phonon coupling with the bands within 26 meV of the edge, uncorrected for the cell's charge, and a point charge's Sommerfeld factor at HSE06's harmonic mean mass. That analysis is by our own code. There is no spin–orbit coupling, dispersion term, vibrational entropy or narrowing of the gap by vibrations.", "lab_check": {"result": "This kind missed most of the marks that were set before it was compared with measurements. Only its levels passed. The figures are HSE06's, mostly for Si, Ge and GaN, and no gate oxide or silicon nitride was checked.", "levels": "Passed in HSE06 and DD-r²SCAN, and missed in the other two. 55 of 57 were found, and missed by 0.13 eV on average (10% of the gap), and by up to 0.67. DD-r²SCAN's missed by 0.13, HISS's by 0.18 and r²SCAN's by 0.28. Differences within a host missed by 0.14 eV, which is 90% of their mean size, though those over 0.2 eV had the right sign in 93% of pairs. The only three in oxides (Ga₂O₃ and ZnO) were all about 0.4 eV too shallow (34 to 71% of their depth). HSE06's gaps of GaN and AlN are 8% too narrow, and the other hybrids' 5 to 16% too wide. Oxides' gaps may be further off.", "relaxation_energies": "Missed. 20 were too large by 0.17 eV on average (53% of the measured mean), as an offset and not a factor, and the other hybrids' were larger still. In GaN about 0.07 eV of that comes from how the measured ones are defined. Changes within a host were good to 28%, and those over 0.1 eV had the right sign in 96% of pairs. Ten phonon energies were 37% too low, largely as they leave out the ions beyond the cell.", "light": "Missed. All 16 energies were too low, by 0.45 eV on average (17%; DD-r²SCAN's missed by 12% and HISS's by 11%) and by up to 1.3 in ZnO, though changes over 0.2 eV within a host all had the right sign. Ten widths in GaN were within 11% on average, but their order was unreliable.", "cross_sections": "Missed badly. 30 of 44 got a value. The 16 that release under three times their relaxation energy were off by a median factor of 10, and by up to 10⁵. The other 14 were off by a median factor of about 6,000, and by up to 10¹⁰ or more, nearly all too low, as were all 7 at attractive centres.", "barriers": "Missed. The cross-sections' own had a value for only 11, which missed by 0.02 eV on average, or as much as their size. Of the 16 classical barriers on the curves, 8 were under 0.1 eV, and the rest were 0.12 to 2.3 eV. So a high barrier or a small cross-section here doesn't show that the real capture is slow."}, "known_error": "A random sample, of 69 levels of 25 defects, was repeated in HSE06 in a cell about twice as large, at one k-point. In gaps over 2 eV the levels moved by 0.3% of the gap on average, the relaxation energies by 1.5% of their mean and the barriers by 5% of theirs. In narrower gaps those were 1.3%, 7% and 27%, the last mostly in a few cases. Cross-sections typically moved under twofold, but at worst by over 10⁵ (in Ge). By the later, fuller set of those repeats, about one in nine distances between the minima, and one in seven Huang–Rhys factors, moved by 10% or more. Searching 26 crossings in all coordinates changed their barriers by about 20% of their mean, and lowered 5 by over 0.1 eV. In a small cell, VASP's HSE06 repeated 172 sums of the two relaxation energies to 0.3% of their mean in the wider gaps, and to 0.5% in the narrower. In one more it ended in another electronic state, and was 55% higher. A barrier that rests on an extended curve is rough. Searching 61 defects again, with three times the random moves, found a lower state at 7 of their 183 stable charges (4%).", "definitions": "Q is the mass-weighted distance along the straight line from the higher charge's minimum (x = 0) to the lower's (x = 1). A charge's relaxation energy is its energy at the other's structure above its own minimum. Its phonon energy is from the cell's curvature along Q about that minimum, and its Huang–Rhys factor counts the phonons in its relaxation. A barrier on the curves is the least classical energy at which the two states meet, with the carrier at its band's edge. Tunnelling or a crossing off the line can make a real activation energy far lower, and a repulsive centre's field adds to it. Marcus's is (released − λ)²/4λ, for the mean relaxation energy λ, where the two are within twofold. A capture is inverted if it releases more than the final charge's relaxation energy. Light's energies are vertical ones, between the level and that band's edge. They're given where they lie in the gap and both charges keep the carrier on the defect, and don't show that it glows. A width is at half height, for a Gaussian. It takes one vibration along the line for all those in the cell, and so is narrower than they would give wherever soft and stiff ones both take part. A cross-section is for direct capture by many phonons alone, into one final structure, and is the coefficient over √(3kT/m), with the density-of-states mass. It leaves out capture through excited or hydrogen-like states, other vibrations, Auger capture and light, so a real one can be far larger. The carrier is taken to be in its band, though many oxides trap holes by themselves. A host's atom between the sites, with an empty site beside it, has sometimes just swung aside by about 1 Å, with its bonds whole. A small v is a vacancy.", "notes_with_values_in_HSE06_unless_they_name_another_method": ["Some of these results are doubtful; see the notes after them."], "band_gap_eV": {"HSE06": 5.77, "DD-r²SCAN": 6.95, "HISS": 6.62, "r²SCAN": 4.99}, "level_above_valence_band_eV": {"HSE06": 3.19, "DD-r²SCAN": 3.68, "HISS": 3.84, "r²SCAN": 2.37}, "distance_between_the_minima_u½Å": {"HSE06": 3.18, "DD-r²SCAN": 3.06, "HISS": 3.02, "r²SCAN": 3.19}, "longest_move_of_an_atom_Å": {"HSE06": 0.48, "DD-r²SCAN": 0.45, "HISS": 0.46, "r²SCAN": 0.46}, "part_of_each_relaxation_energy_from_ions_beyond_the_cell_eV": 0.21, "states": [{"charge": -1, "net_spin_μB": 0, "structure_in_HSE06": "One Al lies on a 4-fold site of Si, with 4 N at 1.82 to 1.88 Å. One O lies between the sites, with 1 N at 1.50 Å and 1 Si at 1.80 Å. Those two atoms are 2.49 Å apart.", "relaxation_energy_eV": {"HSE06": 2.54, "DD-r²SCAN": 2.71, "HISS": 3.01, "r²SCAN": 1.96}, "phonon_energy_meV": {"HSE06": 56, "DD-r²SCAN": 59, "HISS": 65, "r²SCAN": 52}, "Huang_Rhys_factor": {"HSE06": 43.0, "DD-r²SCAN": 44.0, "HISS": 45.0, "r²SCAN": 35.0}}, {"charge": -2, "net_spin_μB": 1, "structure_in_HSE06": "One Al lies on a 4-fold site of Si, with 4 N at 1.84 to 1.92 Å and 1 O at 2.02 Å. One O lies between the sites, with 1 Si at 1.74 Å, 1 Al at 2.02 Å and 1 N at 2.06 Å. Those two atoms are 2.02 Å apart.", "relaxation_is_a_rough_one_from_an_extended_curve_in": "HSE06, DD-r²SCAN, HISS and r²SCAN", "relaxation_energy_eV": {"HSE06": 3.89, "DD-r²SCAN": 4.11, "HISS": 4.32, "r²SCAN": 3.67}, "phonon_energy_meV": {"HSE06": 57, "DD-r²SCAN": 58, "HISS": 60, "r²SCAN": 54}, "Huang_Rhys_factor": {"HSE06": 67.0, "DD-r²SCAN": 68.0, "HISS": 70.0, "r²SCAN": 65.0}}], "electron_capture": {"reaction": "Al_Si–O_i(-1) + e⁻ → Al_Si–O_i(-2)", "centre": "repulsive", "energy_released_eV": {"HSE06": 2.57, "DD-r²SCAN": 3.27, "HISS": 2.79, "r²SCAN": 2.62}, "barrier_rests_on_an_extended_curve_in": "DD-r²SCAN, HISS and r²SCAN", "barrier_on_the_curves_eV": {"DD-r²SCAN": 0.05, "r²SCAN": 0.08}, "Marcus's_barrier_eV": {"HSE06": 0.03, "DD-r²SCAN": 0.0, "HISS": 0.05, "r²SCAN": 0.0}, "absorbed_light_that_frees_the_carrier_eV": {"HSE06": 5.12, "DD-r²SCAN": 5.98, "HISS": 5.79, "r²SCAN": 4.58}, "direct_multiphonon_cross_section_at_300_K_cm²": {"HSE06": 1.3e-20, "DD-r²SCAN": 1.6e-19, "HISS": 7.7e-21, "r²SCAN": 5.8e-20}, "its_range_among_the_hybrids_in_decades": 1.3, "in_HSE06": {"coupling_eV_per_u½Å": 0.0064, "coupling_taken_at": "Al_Si–O_i(-2)", "Sommerfeld_factor_at_300_K": 0.0019, "coefficient_at_300_K_cm³_per_s": 1.8e-13, "cross_section_cm²": {"150 K": 8.1e-22, "450 K": 6.3e-20}, "its_activation_energy_near_300_K_eV": 0.11}}, "hole_capture": {"reaction": "Al_Si–O_i(-2) + h⁺ → Al_Si–O_i(-1)", "centre": "attractive", "energy_released_eV": {"HSE06": 3.19, "DD-r²SCAN": 3.68, "HISS": 3.84, "r²SCAN": 2.37}, "barrier_rests_on_an_extended_curve_in": "r²SCAN", "barrier_on_the_curves_eV": {"r²SCAN": 0.09}, "Marcus's_barrier_eV": {"HSE06": 0.0, "DD-r²SCAN": 0.01, "HISS": 0.0, "r²SCAN": 0.02}, "emitted_light_eV": {"HSE06": 0.65, "DD-r²SCAN": 0.97, "HISS": 0.83, "r²SCAN": 0.41}, "its_width_at_0_K_eV": {"DD-r²SCAN": 0.64}, "doubts_on_the_cross_section": "In HSE06, HISS and r²SCAN the curves cross close to the minimum at which the coupling was taken, where a coupling that is linear in the move vanishes, so the cross-section may be off tenfold or more, mostly by being too small. A value over 4.2e-14 cm² passes what s-wave scattering allows at 300 K, so it only shows that the capture is very fast.", "direct_multiphonon_cross_section_at_300_K_cm²": {"HSE06": 8.2e-14, "DD-r²SCAN": 1e-14, "HISS": 6.1e-14, "r²SCAN": 2.4e-13}, "its_range_among_the_hybrids_in_decades": 0.9, "in_HSE06": {"coupling_eV_per_u½Å": 0.36, "coupling_taken_at": "Al_Si–O_i(-2)", "Sommerfeld_factor_at_300_K": 41.0, "coefficient_at_300_K_cm³_per_s": 9.5e-07, "cross_section_cm²": {"150 K": 1.2e-13, "450 K": 8.2e-14}, "its_activation_energy_near_300_K_eV": 0.0}}, "agreement_between_methods": {"the_level_lies": {"in the gap's upper half": "HSE06, DD-r²SCAN and HISS", "in the gap's lower half": "r²SCAN"}, "the_lower_barrier_on_the_curves_is": {"the electron's": "HSE06 and DD-r²SCAN", "neither, within 0.05 eV or both too high": "HISS and r²SCAN"}, "the_electron's_capture_is": {"not inverted": "HSE06, DD-r²SCAN, HISS and r²SCAN"}, "the_hole's_capture_is": {"inverted": "HSE06, DD-r²SCAN, HISS and r²SCAN"}, "range_of_λ_among_the_hybrids_as_percent_of_its_mean": 13}, "atoms_in_HSE06": {"orbital_that_takes_the_carrier": "By Löwdin's projections at x = 0.4 and one k-point, which can make like atoms differ, it has 47% on O1 (mostly p) and 39% on N1 (mostly p), and 1% on the half of the atoms that is furthest from the defect.", "bonds_and_near_distances_that_change_most_Å_from_-1_to_-2": ["N1–O1 1.499 → 2.061", "Al1–O1 2.491 → 2.025", "N2–Al1 1.816 → 1.921", "Si1–N6 1.791 → 1.859", "Si2–N1 1.744 → 1.685", "N5–Si1 1.755 → 1.812"], "columns": "atom | place at x = 0, in Å from the defect's middle | move to x = 1, in Å | moments at x = 0 and 1, in μB | Bader charges likewise", "nearest_atoms": ["Al1 | 0.75 -0.66 0.74 | -0.14 0.14 -0.13 | 0.00 0.01 | 2.51 2.52", "O1 | -0.75 0.66 -0.74 | -0.01 -0.02 0.43 | 0.00 0.54 | -0.91 -1.23", "N1 | 0.70 0.29 -0.87 | 0.47 0.05 -0.11 | 0.00 0.33 | -1.61 -2.08", "Si1 | 0.39 2.05 -0.77 | -0.02 -0.15 0.04 | 0.00 0.02 | 3.21 3.21", "N2 | 2.20 -1.75 0.68 | -0.07 0.05 0.01 | 0.00 0.00 | -2.41 -2.38", "N3 | -0.70 -1.76 0.69 | 0.01 -0.07 0.00 | 0.00 0.00 | -2.40 -2.40", "N4 | 0.70 0.39 2.23 | -0.01 0.02 -0.02 | 0.00 0.00 | -2.40 -2.40", "N5 | -0.26 2.65 0.75 | 0.03 0.09 0.02 | 0.00 0.01 | -2.38 -2.36", "Si2 | 0.74 -0.69 -2.31 | 0.06 0.03 0.02 | 0.00 0.02 | 3.19 3.19", "N6 | 2.06 2.70 -0.76 | -0.01 0.01 0.01 | 0.00 0.00 | -2.38 -2.36", "Si3 | 3.45 1.68 -0.76 | -0.04 -0.02 -0.01 | 0.00 0.01 | 3.18 3.17"]}, "curves_in_HSE06": {"columns": "x | Q in u½Å | the cell's energy in eV above its own minimum, of Al_Si–O_i(-1) | of Al_Si–O_i(-2). Brackets mark a point that the curve leaves out, as one charge's electrons are changing their state there or before it, and a dash one that wasn't obtained.", "points": ["-0.72 | -2.31 | 2.597 | –", "-0.55 | -1.74 | 1.416 | –", "-0.37 | -1.19 | 0.623 | –", "-0.20 | -0.65 | 0.175 | (3.573)", "0.00 | 0.00 | 0.000 | (3.331)", "0.20 | 0.64 | 0.140 | 2.481", "0.40 | 1.27 | 0.512 | 1.440", "0.60 | 1.91 | 1.052 | 0.639", "0.80 | 2.55 | 1.690 | 0.158", "1.00 | 3.18 | 2.337 | 0.000", "1.19 | 3.78 | 2.894 | 0.135", "1.40 | 4.45 | 3.492 | 0.592", "1.62 | 5.14 | (4.223) | 1.386", "1.85 | 5.90 | – | 2.599"]}, "host_crystal": {"primitive_cell_Å": ["0.0000 0.0000 -2.9061", "3.8027 -6.5865 0.0000", "-7.6055 0.0000 0.0000"], "supercell_matrix": [[0, 2, 1], [0, 1, -1], [-4, -1, 0]], "nearest_image_Å": 13.2, "means_over_directions_in_r²SCAN": {"optical_permittivity": 4.02, "static_permittivity": 7.75, "mean_longitudinal_optical_phonon_meV": 130}, "masses_of_one_band_and_valley_in_HSE06": {"electron": {"density_of_states": 0.71, "harmonic_mean": 0.47}, "hole": {"density_of_states": 1.0, "harmonic_mean": 0.96}}}, "notes_on_the_results": {"notes_with_values_in_HSE06_unless_they_name_another_method": ["This Al_Si–O_i(-1) lies 0.12 eV above the lowest that was found at that charge, and so is metastable. The level between the two charges' lowest states is at 3.31 eV from the valence band's edge.", "At the other charge's structure Al_Si–O_i(-1) has a lower electronic state than the one whose values are given: by 0.08 eV in HSE06 (net spin 0 μB), 0.26 eV in DD-r²SCAN (net spin 0 μB), 0.29 eV in HISS (net spin 0 μB) and 0.09 eV in r²SCAN (net spin 0 μB).", "Al_Si–O_i(-2) is never the lowest charge (a negative U), by at least 0.34 eV: -1 and -3 are equal at 2.97 eV from the valence band's edge.", "In the search for starts this pair at -2 lay above its separated parts at every Fermi level, so there it isn't bound, and would last only while they can't move."]}, "run_times": ["HSE06 relaxation and search for lower electronic states in our DFT code, 4 runs (169 atoms): 18 to 32 s each on one H100.", "HSE06 in our DFT code: both charges' relaxations, the points of both curves, and the searches for lower electronic states (169 atoms): 145 s on one H100.", "HSE06 relaxation of the perfect supercell, and band edges in the primitive cell, in our DFT code (168 atoms): 12 s on one H200.", "HSE06 electron–phonon couplings with the band edges in our DFT code (169 atoms): 141 s on one H100.", "DD-r²SCAN in our DFT code: both charges' relaxations, the points of both curves, and the searches for lower electronic states (169 atoms): 213 s on one H100.", "DD-r²SCAN relaxation of the perfect supercell, and band edges in the primitive cell, in our DFT code (168 atoms): 16 s on one H200.", "HISS in our DFT code: both charges' relaxations, the points of both curves, and the searches for lower electronic states (169 atoms): 185 s on one H100.", "HISS relaxation of the perfect supercell, and band edges in the primitive cell, in our DFT code (168 atoms): 27 s on one H200.", "r²SCAN in our DFT code: both charges' relaxations, the points of both curves, and the searches for lower electronic states (169 atoms): 669 s on 32 vCPUs (AMD EPYC 9755).", "r²SCAN relaxation of the perfect supercell, and band edges in the primitive cell, in our DFT code (168 atoms): 9 s on 32 vCPUs (AMD EPYC)."]}